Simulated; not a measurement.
{"formula": "BaHf(BO3)2", "space_group": "R-3c", "property": "Seebeck coefficient against doping and temperature", "of": {"carriers": "electrons"}, "method": {"name": "Boltzmann equation at a constant relaxation time, on HSE06's bands with spin–orbit coupling, as our own script fitted them to its levels and r²SCAN's", "program": "The DFT code and BoltzTraP2 26.3.1", "known_error": "In our only tests with gaps over 1 eV in r²SCAN, on three oxides and TiCoSb, whose gaps reach 2.2 eV, it fell short of all 14 measured coefficients, typically by a third. Our checks add no k-points between the lines that a note describes, so a value can occasionally be off by several times what they show, above all where many bands cross near an edge, as in a supercell."}, "notes": ["Each mass is that of one parabolic band with as many electrons and the same conductivity or Seebeck coefficient.", "The values without an axis are for grains of all orientations side by side.", "While one sign of carrier conducts, the coefficient depends on how the relaxation time changes with energy, and not on its length. The second set of values has scattering in proportion to the density of states, which in doped crystals missed measurements by more, nearly always falling short, and sometimes had the wrong sign.", "The highest power factor is sought among the dopings of 10¹⁷ to 10²¹ per cm³ that give the coefficient the carriers' own sign, and leave the Fermi level within 0.5 eV of the gap.", "Doping only moves the Fermi level in the static crystal's bands, which is crude at 10²¹ per cm³. Phonon drag and polarons are left out, and whether the crystal can be so doped or so heated isn't calculated.", "The remaining notes are on the crystal's structure and ground state.", "The gap in r²SCAN is typically 20 to 30% too narrow, by our tests."], "structure": {"cell": {"a": 5.155, "c": 33.952}, "sites": [["Ba", "6a", 0, 0, 0.25], ["Hf", "6b", 0, 0, 0], ["B", "12c", 0, 0, 0.1312], ["O", "36f", 0.0334, 0.4593, 0.2971]], "relaxed_in": "r²SCAN", "starting_structure": "a measured one from the Crystallography Open Database"}, "values": {"net_doping_per_cm3": [1e+18, 1e+19, 1e+20, 1e+21], "seebeck_coefficient_microvolt_per_K": {"300 K": [-525, -328, -145, -37], "600 K": [-614, -416, -224, -74], "900 K": [-670, -472, -278, -113]}, "seebeck_coefficient_with_scattering_by_density_of_states_microvolt_per_K": {"300 K": [-487, -290, -109, -12], "600 K": [-563, -365, -173, -23], "900 K": [-610, -412, -216, -44]}, "seebeck_coefficient_by_axis_microvolt_per_K": {"a": {"300 K": [-523, -326, -144, -40], "600 K": [-614, -417, -226, -75], "900 K": [-671, -473, -278, -110]}, "c": {"300 K": [-541, -343, null, null], "600 K": [-610, -412, null, null], "900 K": [null, null, null, null]}}, "conductivity_over_relaxation_time_1e18_per_ohm_m_s": {"300 K": [0.025, 0.25, 2.4, 20], "600 K": [0.023, 0.23, 2.3, 18], "900 K": [0.02, 0.2, 2.0, 15]}, "conductivity_over_relaxation_time_by_axis_1e18_per_ohm_m_s": {"a": {"300 K": [0.032, 0.32, 3.1, 26], "600 K": [0.03, 0.3, 2.9, 23], "900 K": [0.026, 0.26, 2.5, 20]}, "c": {"300 K": [0.01, 0.1, 1.1, null], "600 K": [0.01, 0.1, null, null], "900 K": [null, null, null, null]}}, "fermi_level_above_the_conduction_band_bottom_eV": {"300 K": [-0.1, -0.03, 0.05, 0.25], "600 K": [-0.24, -0.12, 0.01, 0.23], "900 K": [-0.42, -0.24, -0.05, 0.2]}, "conductivity_mass_in_electron_masses": {"300 K": [1.1, 1.1, 1.2, 1.4], "600 K": [1.2, 1.2, 1.3, 1.6], "900 K": [1.4, 1.4, 1.4, 1.8]}, "seebeck_mass_in_electron_masses": {"300 K": [1.3, 1.3, 1.2, 1.2], "600 K": [1.3, 1.3, 1.3, 1.3], "900 K": [1.3, 1.3, 1.3, 1.4]}, "highest_power_factor_over_relaxation_time_1e10_W_per_m_K2_s": {"300 K": 5.1, "600 K": 13, "900 K": 21}, "doping_at_that_power_factor_per_cm3": {"300 K": 1e+20, "600 K": 3e+20, "900 K": 5e+20}, "seebeck_coefficient_at_that_power_factor_microvolt_per_K": {"300 K": -142, "600 K": -146, "900 K": -156}, "gap_of_these_bands_eV": 6.58}, "ground_state": {"method": "r²SCAN", "program": "dft", "energy_above_hull_meV_per_atom": 0, "magnetic_order": "none"}, "notes_on_the_results": {"notes": ["The bands are r²SCAN's, corrected by a fit to HSE06's own levels at 34 k-points. Near the edges the fit misses a point that is left out of it by about 7 meV, on average.", "The bands have a gap of 6.58 eV, against a gap of 5.38 eV in r²SCAN with spin–orbit coupling.", "Within 0.3 eV of their bottom, the conduction bands have minima at Γ (one valley), at the zone-boundary point k = (0, 0, 1.5) (one valley, 0.12 eV higher) and at Γ (one valley, 0.13 eV higher). Here k is in the reciprocal axes of the conventional cell. Valleys with a barrier of under 15 meV between them count as one. Where two bands cross, the interpolation can make the crossing look like a valley.", "The sums count the calculated bands' states within 1.2 eV of the band edges, with BoltzTraP2's limit on the Fermi function's argument (fd._FD_XMAX) set to 60. For the second set, our script finds the mean squared velocity at each energy in bins of 0.005 meV, on up to eight randomly shifted k-meshes.", "BoltzTraP2 interpolated the bands from 116 k-points that symmetry leaves distinct, and misses further points near the edges by about 2 meV. The crystal's lattice planes lie up to 11.3 Å apart, so each k-point near a band edge was put on a line of 16 across the zone, at right angles to those planes. As a check, the sums were repeated with lines of half as many, and with a Fourier series that is smoother from one line to the next, each time with other random shifts. That changes the given tables of Seebeck coefficients and conductivities by 5% or less, with a coefficient's size taken as at least 86 μV/K and at most 500. Any that it changes by over 5%, or doesn't give, is null, as is an axis's coefficient wherever its conductivity is. So is any mass or power factor that rests on one, or itself changes by over 10%, or whose best doping isn't settled.", "The remaining notes are on the crystal's structure and ground state.", "The crystal's relaxation began in space group R3c with 20 atoms in the primitive cell, and ended within 0.03 Å of the higher symmetry of space group R-3c."]}, "run_times": {"this_property": ["r²SCAN+SOC single point with band energies, 4 runs (20 atoms, 49 k-points): from 17 s (bands at 4 k-points) to 3.6 min (bands at 84 k-points) on 16 vCPUs, summing to 5.2 min.", "Gaussian-process model of a hybrid's correction to the bands, 3 runs: 1 to 2 s each on 4 vCPUs (AMD EPYC), summing to 4 s.", "HSE06+SOC single point with band energies, 2 runs (20 atoms, 16 k-points, light settings): 5.9 min (bands at 12 k-points) and 7.7 min (bands at 18 k-points) on 16 vCPUs (AMD EPYC).", "BoltzTraP2, band interpolation and Boltzmann transport, 3 runs (20 atoms, 22 bands): from 32 s (60 irreducible k-points) to 48 s (116 irreducible k-points) on 4 vCPUs (AMD EPYC), summing to 1.9 min.", "BoltzTraP2, band interpolation and search for valleys (20 atoms, 22 bands, 38 irreducible k-points): 3 s on 4 vCPUs (AMD EPYC).", "Together these used 5.1 vCPU-hours."]}}